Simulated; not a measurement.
{"formula": "LaScPd6", "space_group": "P4/mmm", "property": "optical response and colour of a metal", "method": {"name": "r²SCAN", "program": "dft", "known_error": "In our tests on 21 metals, its reflectance near 633 nm missed the measured one by 4 percentage points in the median, but by 19 to 28 in copper, TiN and AuAl₂, and in an earlier test by 38 in VN."}, "notes": ["The spectrum is that of independent particles, without local fields or spin–orbit coupling. The free electrons' damping isn't calculated, but taken as 0.1 eV. The transitions between bands are smeared by 0.1 eV, and their lifetimes, which would smooth peaks and dips, are left out.", "A reflectance is a flat surface's at normal incidence, and the colour is that of its mirror reflection in daylight. They and ε are means over polarisations. The film is free-standing and has that mean ε, and the sunlight is AM1.5G. The sphere is far smaller than the wavelength, and a value for a range is a mean over photon energy.", "r²SCAN misplaces the f levels of La, so the transitions from or to them are unreliable.", "The lowest plasmon is taken as the first energy at which ε₁ rises through zero with an ε₂ under 2, or under 5 if that zero is sharp. The strongest peak of energy loss can lie far higher. Over 8 eV ε₁ often grazes zero, so the plasmon can be many eV wide, and another zero could have counted. Its energy hasn't been tested against measurement."], "values": {"unscreened_plasma_energy_of_free_electrons_eV": 3.92, "polarisation_of_plasmon_and_onset": "none, as they are those of the mean ε", "lowest_plasmon_eV": 9.7, "interband_onset_eV": null, "reflectance_percent": {"450 nm": 58, "550 nm": 54, "633 nm": 50, "650 nm": 49}, "permittivity_at_633_nm": {"ε1": 20, "ε2": 20}, "interband_ε2": {"0.5 eV": 30, "0.75 eV": 7.0, "1 eV": 3.1, "1.25 eV": 3.2, "1.5 eV": 12, "2 eV": 21, "3 eV": 17, "5 eV": 9.8}, "colour_CIELAB": {"L*": 78, "a*": -2, "b*": -3, "C*": 4}, "sunlight_absorbed_by_an_opaque_piece_percent": 50, "daylight_through_a_10_nm_film_percent": 16, "width_of_hyperbolic_range_eV": 0.0, "absorption_of_a_small_sphere_in_water_um2_per_um3": {"400 to 700 nm": 9.3, "700 to 1350 nm": 4.1}, "mean_interband_ε2_from_800_to_2500_nm": 8.4}, "structure": {"cell": {"a": 4.106, "c": 8.115}, "sites": [["La", "1a", 0, 0, 0], ["Sc", "1b", 0, 0, 0.5], ["Pd", "1c", 0.5, 0.5, 0], ["Pd", "1d", 0.5, 0.5, 0.5], ["Pd", "4i", 0, 0.5, 0.2666]], "relaxed_in": "r²SCAN", "starting_structure": "a calculated one from the Alexandria database"}, "ground_state": {"method": "r²SCAN", "program": "dft", "energy_above_hull_meV_per_atom": 9, "magnetic_order": "none"}, "notes_on_the_results": {"notes": ["The free electrons' plasma energy is 3.92 eV (3.9 across c and 4.0 along c). The mean ε₁ first rises through zero at 0.96 eV, but with an ε₂ of 5.1 that is too damped to count as a plasmon. The lowest zero that is sharp, or has little loss, is the plasmon at 9.70 eV. By axis, the lowest plasmons are: none under 8 eV (a zero at 0.96 eV is too damped) across c and 0.97 eV along c.", "Up to 8 eV, the mean ε₂ of the transitions between bands has local peaks of 34 at 0.4 eV and 28 at 2.4 eV. It is already over 1 at 0.3 eV, the lowest energy that is looked at, so no onset is given. A clear window, in which it stays under 1 just above the plasmon, is looked for only where the plasmon lies under 5 eV.", "At 633 nm, depending on the polarisation, it reflects 51% across c and 47% along c, a contrast of 3 points by the unrounded values.", "Between 0.5 and 5 eV, a small sphere of it in water absorbs with its most prominent peak at 0.92 eV, where its cross-section for each volume is 17 μm² per μm³ and ε is −3.1 + 4.8i for the polarisation that absorbs most. By 5 eV that cross-section has risen further, to 55. The sphere's plasmon needs ε₁ near −3.5 and a small ε₂.", "From 2.99 eV to 3.48 eV, ε₁ is negative for one polarisation and positive for another, and that is the widest of several such stretches. But to count as hyperbolic it has to be larger in size than ε₂ in both, and no such range is 0.05 eV wide. Within that stretch it comes nearest at 3.28 eV, where ε is −1.6 + 16i across c and 2.1 + 15i along c."]}, "run_times": {"this_property": ["r²SCAN single point with independent-particle optics (8 atoms, 432 k-points, 154 bands, k·p interpolation between the k-points): 2.2 min on 4 vCPUs (AMD EPYC)."]}}